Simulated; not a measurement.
{"material": "amorphous Ho₀.₉Ti₀.₁O₁.₅₅ on Ge", "family": "amorphous insulators on silicon, germanium and other cubic channels", "design": {"channel": "Ge", "host": "Ho", "guest": "Ti", "share": 0.1, "nitrogen": 0}, "what": "one cell of amorphous Ho₀.₉Ti₀.₁O₁.₅₅", "formula": "Ho36Ti4O62", "method": "Quenched from the melt with the learned potential PET-MAD, which also gave the vibrations, and relaxed with its cell in r²SCAN (our DFT code). The gap with vibrations is from one snapshot, so its difference from the gap at rest is noisy. A gap is at Γ. It passes over one filled level for every 20 anions, and up to as many empty ones that are spread over fewer than ten atoms. The optical permittivity is from r²SCAN in VASP.", "check_against_measurements": {"summary": "This method failed its check, against internal photoemission from one group on 12 channels and photoemission from seven groups on silicon. Between channels, a change in the insulator's conduction edge over the channel's valence edge was 0.68 eV off (root mean square), where 0.5 was allowed and predicting no change gives 0.70. A change of insulator was 0.69 eV off for electrons, against 0.64, and 0.87 for holes, against 0.92. Without silica, both were about twice as far off as predicting no change. Against internal photoemission, the conduction edges of insulators other than silica lay 0.5 eV too low on silicon, on average, and 0.5 eV too high on germanium. Barriers for holes were 0.7 eV too high on average, and Al₂O₃'s and HfO₂'s on silicon 0.9 to 2.3 eV too high. Nine of the alloy channels weren't compared, SiGe among them. The channel's gap, which the barrier for electrons subtracts, is unchecked, as are the density, the permittivity and the bonds.", "properties": {}}, "known_limit": "Where our DFT code holds a lanthanide's 4f shell in the core, it uses pslibrary's PAW files with an added f projector. That projector was set by agreement with VASP, so a repeat in VASP isn't wholly independent.", "caveats": ["The learned potential treated Ho as Y. DFT has Ho with its 4f shell in the core, so the edges leave out any 4f levels.", "By our own rule, a cell is partly crystallised if its cations' strongest Bragg peak is over half a perfect crystal's. Glassy ones have 0.15 to 0.4 of it, and some lie between.", "The hybrid's gaps of these glasses can miss those of real films by about 2 eV either way. Silica's is 9.9 eV against a measured 8.9 (Afanas'ev and Stesmans, 2000)."], "quench_ps": 13.8, "partly_crystallised": false, "density_g_cm3": 8.166, "optical_permittivity_zz": 3.945, "gap_ev": {"r2scan": 4.079, "hse06": 5.057, "dielectric_dependent_pbe0": 5.838, "dielectric_dependent_pbe0_with_vibrations": 5.798}, "cations": {"Ho": {"anions_around": 6.528, "median_bond_angstrom": 2.273}, "Ti": {"anions_around": 5.25, "median_bond_angstrom": 1.879}}, "largest_force_left_ev_angstrom": 0.025, "structure_from_learned_potential": {"lattice_angstrom": [[11.417, 0.0, 0.0], [0.0, 11.417, 0.0], [0.0, 0.0, 11.417]], "sites_fractional": [["O", 0.7911, 0.6416, 0.4436], ["O", 0.6975, 0.3263, 0.1096], ["Ti", 0.1734, 0.0606, 0.9941], ["O", 0.0791, 0.9783, 0.3113], ["Ho", 0.6444, 0.2508, 0.2961], ["Ho", 0.4969, 0.0566, 0.5431], ["O", 0.0565, 0.7392, 0.3609], ["Ho", 0.0256, 0.8764, 0.4851], ["O", 0.9959, 0.9626, 0.0369], ["O", 0.516, 0.8676, 0.1779], ["Ho", 0.8956, 0.6847, 0.2648], ["O", 0.2908, 0.4829, 0.5744], ["Ho", 0.0517, 0.8238, 0.8987], ["O", 0.3418, 0.5999, 0.7945], ["O", 0.2003, 0.2603, 0.4992], ["Ho", 0.3588, 0.3558, 0.4366], ["Ho", 0.3205, 0.4391, 0.9053], ["Ho", 0.2058, 0.0952, 0.4058], ["O", 0.2377, 0.9382, 0.0799], ["Ho", 0.6415, 0.7187, 0.085], ["O", 0.2803, 0.7233, 0.5746], ["Ho", 0.6043, 0.9092, 0.7977], ["Ho", 0.6653, 0.179, 0.993], ["Ho", 0.9565, 0.0872, 0.2038], ["O", 0.6373, 0.1906, 0.4856], ["O", 0.7225, 0.6124, 0.9311], ["O", 0.2698, 0.4051, 0.0869], ["O", 0.6409, 0.2763, 0.807], ["O", 0.0066, 0.7213, 0.093], ["O", 0.7912, 0.0692, 0.1017], ["Ho", 0.6734, 0.971, 0.2323], ["O", 0.0227, 0.2446, 0.7553], ["O", 0.5362, 0.7012, 0.4742], ["Ho", 0.1305, 0.3654, 0.2268], ["O", 0.0715, 0.8141, 0.6627], ["O", 0.272, 0.287, 0.8026], ["O", 0.475, 0.814, 0.9268], ["O", 0.8631, 0.1548, 0.5976], ["O", 0.7869, 0.0985, 0.3375], ["O", 0.4615, 0.5702, 0.9936], ["Ho", 0.4419, 0.8167, 0.3531], ["Ho", 0.6956, 0.8088, 0.5175], ["Ho", 0.8315, 0.2816, 0.7575], ["Ho", 0.1504, 0.8067, 0.191], ["O", 0.2876, 0.7168, 0.2933], ["O", 0.3215, 0.1261, 0.9899], ["O", 0.7496, 0.3999, 0.361], ["Ho", 0.164, 0.3509, 0.6575], ["O", 0.5436, 0.0562, 0.9114], ["Ho", 0.9143, 0.5779, 0.9905], ["Ho", 0.2557, 0.896, 0.6656], ["O", 0.8486, 0.9276, 0.4931], ["O", 0.2712, 0.2223, 0.2748], ["O", 0.962, 0.6631, 0.8266], ["O", 0.2658, 0.689, 0.0514], ["O", 0.0553, 0.5247, 0.5787], ["O", 0.1442, 0.0116, 0.8428], ["O", 0.0113, 0.435, 0.0832], ["Ho", 0.603, 0.347, 0.623], ["Ho", 0.3602, 0.5695, 0.1748], ["O", 0.9908, 0.5036, 0.3181], ["O", 0.4451, 0.2319, 0.617], ["O", 0.4268, 0.9861, 0.7105], ["Ho", 0.0527, 0.3301, 0.9298], ["O", 0.5303, 0.6361, 0.2284], ["O", 0.9087, 0.9219, 0.8219], ["Ti", 0.3555, 0.7058, 0.9201], ["O", 0.7888, 0.4311, 0.6378], ["Ho", 0.4404, 0.6004, 0.6218], ["Ho", 0.7665, 0.6042, 0.748], ["O", 0.0891, 0.1819, 0.0583], ["Ti", 0.8465, 0.9826, 0.9604], ["O", 0.1264, 0.0204, 0.5717], ["O", 0.9756, 0.2589, 0.2657], ["O", 0.58, 0.5072, 0.7444], ["O", 0.7573, 0.8056, 0.2189], ["Ho", 0.1398, 0.6323, 0.7208], ["O", 0.2343, 0.7863, 0.8359], ["O", 0.8232, 0.1236, 0.8803], ["Ho", 0.8567, 0.3968, 0.195], ["O", 0.595, 0.9383, 0.4075], ["Ho", 0.1827, 0.6064, 0.437], ["O", 0.3477, 0.9707, 0.4494], ["O", 0.1367, 0.473, 0.835], ["O", 0.4885, 0.359, 0.2786], ["O", 0.8675, 0.4069, 0.8933], ["O", 0.2596, 0.4777, 0.3229], ["Ho", 0.3959, 0.2581, 0.1344], ["Ho", 0.4259, 0.1779, 0.8096], ["Ho", 0.62, 0.55, 0.3665], ["Ho", 0.6112, 0.4497, 0.9296], ["O", 0.6656, 0.9934, 0.6231], ["Ho", 0.4341, 0.9707, 0.0449], ["O", 0.7887, 0.5747, 0.1524], ["O", 0.5168, 0.4619, 0.5014], ["O", 0.7175, 0.8839, 0.9666], ["O", 0.5453, 0.1218, 0.1599], ["Ti", 0.7655, 0.0764, 0.5045], ["Ho", 0.8938, 0.4778, 0.4802], ["O", 0.4717, 0.3156, 0.9589], ["Ho", 0.9988, 0.0554, 0.7146], ["O", 0.6647, 0.7516, 0.6955]]}, "structure_after_r2scan": {"lattice_angstrom": [[11.289, 0.01, -0.027], [0.01, 11.583, 0.01], [-0.027, 0.01, 11.075]], "sites_fractional": [["O", 0.7938, 0.6378, 0.4503], ["O", 0.6944, 0.3264, 0.1053], ["Ti", 0.1691, 0.0534, 0.9976], ["O", 0.0762, 0.9855, 0.3145], ["Ho", 0.6471, 0.2513, 0.2943], ["Ho", 0.4949, 0.0576, 0.5433], ["O", 0.0575, 0.7447, 0.3569], ["Ho", 0.024, 0.8795, 0.4836], ["O", 0.9982, 0.9598, 0.034], ["O", 0.5155, 0.866, 0.1784], ["Ho", 0.897, 0.682, 0.264], ["O", 0.2929, 0.4823, 0.5787], ["Ho", 0.0429, 0.8234, 0.8802], ["O", 0.343, 0.6049, 0.7922], ["O", 0.1931, 0.2642, 0.4976], ["Ho", 0.3601, 0.3536, 0.4391], ["Ho", 0.3274, 0.444, 0.902], ["Ho", 0.2041, 0.0963, 0.4084], ["O", 0.2424, 0.9369, 0.0867], ["Ho", 0.6415, 0.7176, 0.0836], ["O", 0.2803, 0.7212, 0.5709], ["Ho", 0.6029, 0.9098, 0.7978], ["Ho", 0.6656, 0.1781, 0.988], ["Ho", 0.9552, 0.0932, 0.2066], ["O", 0.6344, 0.1911, 0.4869], ["O", 0.7259, 0.6092, 0.9278], ["O", 0.2677, 0.3997, 0.0826], ["O", 0.6485, 0.2822, 0.8118], ["O", 0.0034, 0.7201, 0.0881], ["O", 0.7913, 0.0696, 0.1011], ["Ho", 0.6732, 0.9684, 0.2306], ["O", 0.0268, 0.249, 0.7596], ["O", 0.5382, 0.6999, 0.4709], ["Ho", 0.1313, 0.3655, 0.2357], ["O", 0.0729, 0.812, 0.6636], ["O", 0.2624, 0.2909, 0.8102], ["O", 0.4771, 0.8145, 0.9282], ["O", 0.8609, 0.1587, 0.6005], ["O", 0.7841, 0.0978, 0.3366], ["O", 0.4657, 0.5655, 0.9949], ["Ho", 0.4385, 0.8144, 0.3534], ["Ho", 0.6959, 0.8101, 0.5124], ["Ho", 0.8379, 0.2879, 0.7653], ["Ho", 0.151, 0.8008, 0.1841], ["O", 0.2871, 0.711, 0.2918], ["O", 0.3184, 0.123, 0.9903], ["O", 0.7527, 0.401, 0.3562], ["Ho", 0.1601, 0.358, 0.6566], ["O", 0.5428, 0.0581, 0.9087], ["Ho", 0.9229, 0.5743, 0.9836], ["Ho", 0.2562, 0.8947, 0.6597], ["O", 0.8474, 0.9297, 0.4952], ["O", 0.2725, 0.2228, 0.278], ["O", 0.9569, 0.6617, 0.8158], ["O", 0.2652, 0.6836, 0.0524], ["O", 0.0568, 0.5228, 0.5793], ["O", 0.144, 0.0095, 0.8403], ["O", 0.0228, 0.439, 0.0887], ["Ho", 0.6033, 0.3456, 0.6262], ["Ho", 0.3618, 0.5657, 0.1753], ["O", 0.0007, 0.5094, 0.322], ["O", 0.441, 0.2333, 0.6178], ["O", 0.4234, 0.9871, 0.7113], ["Ho", 0.0727, 0.3306, 0.9371], ["O", 0.5312, 0.6352, 0.2266], ["O", 0.9021, 0.9269, 0.8113], ["Ti", 0.3547, 0.7091, 0.9191], ["O", 0.7894, 0.4308, 0.6417], ["Ho", 0.4427, 0.5994, 0.6186], ["Ho", 0.759, 0.6065, 0.741], ["O", 0.0865, 0.1762, 0.0625], ["Ti", 0.8465, 0.9832, 0.9597], ["O", 0.124, 0.02, 0.5739], ["O", 0.9706, 0.2638, 0.2678], ["O", 0.5784, 0.5054, 0.7447], ["O", 0.7523, 0.8, 0.2319], ["Ho", 0.1451, 0.6321, 0.717], ["O", 0.234, 0.7888, 0.8361], ["O", 0.8259, 0.1238, 0.8774], ["Ho", 0.8571, 0.3975, 0.1838], ["O", 0.5903, 0.9379, 0.4082], ["Ho", 0.1783, 0.6053, 0.4312], ["O", 0.3429, 0.9678, 0.454], ["O", 0.1386, 0.4813, 0.8394], ["O", 0.4882, 0.3547, 0.2765], ["O", 0.8756, 0.397, 0.9138], ["O", 0.2638, 0.4766, 0.3248], ["Ho", 0.3943, 0.2556, 0.1323], ["Ho", 0.4136, 0.1763, 0.812], ["Ho", 0.6243, 0.5508, 0.366], ["Ho", 0.6159, 0.4473, 0.9366], ["O", 0.6624, 0.9943, 0.6251], ["Ho", 0.4349, 0.9716, 0.045], ["O", 0.7904, 0.5735, 0.1499], ["O", 0.5194, 0.4618, 0.4996], ["O", 0.717, 0.8837, 0.9719], ["O", 0.5454, 0.1197, 0.1594], ["Ti", 0.7633, 0.0771, 0.5078], ["Ho", 0.894, 0.4756, 0.48], ["O", 0.4704, 0.3135, 0.9535], ["Ho", 0.998, 0.066, 0.7161], ["O", 0.658, 0.754, 0.693]]}, "run_times": ["r²SCAN and HSE06 on the channel's crystal in our DFT code (8 atoms): 44 s on 16 vCPUs (Intel Xeon).", "melt, quench and vibrations of the glass with PET-MAD, 6 runs (102 atoms): 1,034 to 1,215 s each on 4 vCPUs (Intel Xeon).", "r²SCAN relaxation of the glass in our DFT code, 6 runs (102 atoms): 118 to 416 s each on 16 vCPUs (AMD EPYC, Intel Xeon).", "levels of the glass in our DFT code, once with HSE06 and twice with dielectric-dependent PBE0, 6 runs (102 atoms): 356 to 651 s each on 16 vCPUs (AMD EPYC, Intel Xeon).", "melt and quench of the insulator on the channel with PET-MAD, 10 runs (224 atoms): 437 to 1,447 s each on 16 vCPUs (AMD EPYC, Intel Xeon).", "r²SCAN relaxation of the stack in our DFT code, 10 runs (224 atoms): 408 to 988 s each on 16 vCPUs (AMD EPYC, Intel Xeon)."]}